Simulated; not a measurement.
{"subject": "Segregation of W in place of Si to the coincidence interface of tetragonal WSi2(110) with Ti-terminated TiN(111)", "series": ["Guests in place of Si at the coincidence interface of tetragonal WSi2(110) with Ti-terminated TiN(111), in which the guest changes", "W in place of Si at the interfaces of WSi2 (C11b), in which the other material or the faces that meet changes"], "method": "Plane-wave PAW r²SCAN, at a cutoff of 510 eV, with no spin–orbit coupling, zero-point energy or entropy. The periodic cell has 135 sites and one guest for every 0.71 nm² of the interface, 9.0 Å from its images. Its size is fixed, and its second interface, whose atoms are held, is 13.6 Å away across the WSi2. The learned potential PET-MAD proposed forms at the interface from 63 starts. r²SCAN relaxed 6 of those forms, mostly the likeliest to be lowest. The perfect crystal, in a cell of 81 sites, was searched likewise. A guest beside a vacancy wasn't tried, and a large one may lie lower there. Nor was it tried on the sites of the TiN or inside that, where it may lie lower. Relaxations ran to 0.015 eV/Å, looser than the program's default, on 6 k-points with a Gaussian smearing of 0.25 eV. Each energy is a single point on 35 k-points, at a smearing of 0.15 eV, with a search for lower electronic states, extrapolated to no smearing. In those the program solves a few k-points and interpolates to the rest, which isn't its default, and the search's trials take a coarser mesh. The other cells' meshes are about as dense. The other methods are such single points on r²SCAN's lowest structures, scaled to their own volume of WSi2: PBEsol (480 eV, lengths × 0.9988) and RPBE (480 eV, lengths × 1.011). Neighbours are an element's atoms up to 1.25 times as far as its nearest. A segregation energy is a form's energy less that of the guest's lowest form in the perfect crystal, so a negative one means that the interface binds it. The perfect crystal's lowest form was also relaxed in r²SCAN in a cell of 432 sites. That changes its lowest energy by -0.16 eV in r²SCAN, -0.10 eV in PBEsol and -0.10 eV in RPBE, and the segregation energies count from there. Whether the guest would dissolve or precipitate isn't tested.", "known_errors": "In our tests on 6 cases at interfaces, twice the area moved the lowest segregation energy by 0.04 eV on average (8% of the mean size, and at most 0.11 eV), and the change in the work of separation by 0.07 eV on average (8% of the mean size, and at most 0.18 eV). Harder searches on other potentials found a form over 0.05 eV lower, in the bulk or at the interface, in none of 20 random cases, and on the faces in 4 of 20. None of those tests had a compound wire or SiO2. In MoSi2 and WSi2 a defect's energy can converge slowly with the cell's size. So a weak binding's sign may differ at a lower coverage. ", "lab_check": "Too few measurements could be compared to pass or fail our segregation energies at interfaces. Against the only one, a loosely measured enthalpy at Al's interface with Al₂O₃, r²SCAN bound the guest too weakly, by 57% of the measured size.", "clean_interface": {"method": "r²SCAN", "surface_cells_of_wire_and_partner": [4, 9], "angle_between_their_shortest_lattice_vectors_deg": 0.2, "wire_strain_percent": 0, "partner_principal_strains_percent": [1.2, 0.4], "wire_thickness_A": 13.6, "partner_thickness_A": 9.6, "wire_atoms_in_a_full_layer": 12, "wire_atoms_added_at_the_interface": 0, "wires_outer_layers": [{"atoms": 12, "spacing_from_the_partners_first_layer_A": 2.34}], "pairs_across_the_interface": {"Si-N": {"shortest_A": 3.49}, "Si-Ti": {"shortest_A": 2.46, "within_3.25_A": {"pairs_per_nm2": 19.7, "mean_A": 2.66}}, "W-N": {"shortest_A": 3.62}, "W-Ti": {"shortest_A": 2.55, "within_3.86_A": {"pairs_per_nm2": 26.8, "mean_A": 3.32}}}, "work_of_separation_J_m2": 4.49, "work_of_parting_one_layer_within_the_wire_J_m2": 4.3, "found_by": "learned potentials' searches over translations and the number of the wire's formula units, with the lowest forms relaxed in r²SCAN. The orientation and termination were chosen, and the interface was kept sharp."}, "in_the_perfect_crystal": [{"form": "in place of Si", "r²SCAN": {"site_without_the_guest": {"neighbours": "9 Si at a mean 2.88 Å and 5 W at a mean 2.61 Å", "Voronoi_volume_A3": 13.4}, "guest_to_neighbours_A": {"Si": [2.6, 2.65, 2.67, 2.68, 2.7, 3.17, 3.17, 3.24, 3.24], "W": [2.61, 2.62, 2.64, 2.64, 2.67]}, "guest_Voronoi_volume_A3": 13.9, "largest_move_of_the_host_A": 0.05, "guest_Bader_charge_e": 0.38, "guest_Hirshfeld_moment_muB": 0.0}, "PBEsol": {"guest_Hirshfeld_moment_muB": 0.0}, "RPBE": {"guest_Hirshfeld_moment_muB": 0.0}}], "at_the_interface": [{"form": "in place of Si, 1.1 Å from the plane", "such_places_per_nm2": 1.41, "r²SCAN": {"site_without_the_guest": {"neighbours": "4 Si at a mean 2.66 Å, 4 W at a mean 2.63 Å, 3 Ti at a mean 2.89 Å and 3 N at a mean 3.89 Å", "Voronoi_volume_A3": 14.3}, "guest_to_neighbours_A": {"Si": [2.61, 2.61, 2.68, 2.78], "W": [2.62, 2.67, 2.67, 2.97], "Ti": [2.66, 2.67, 3.22], "N": [3.38, 4.05, 4.05]}, "guest_Voronoi_volume_A3": 14.7, "largest_move_of_the_host_A": 0.17, "guest_Bader_charge_e": -0.2, "guest_Hirshfeld_moment_muB": 0.0, "segregation_energy_eV": -2.37}, "PBEsol": {"guest_Hirshfeld_moment_muB": 0.0}, "RPBE": {"guest_Hirshfeld_moment_muB": 0.0}}, {"form": "in place of Si, 1.1 Å from the plane", "such_places_per_nm2": 2.82, "r²SCAN": {"site_without_the_guest": {"neighbours": "4 Si at a mean 2.63 Å, 4 W at a mean 2.64 Å and 3 Ti at a mean 2.90 Å", "Voronoi_volume_A3": 14.2}, "guest_to_neighbours_A": {"Si": [2.57, 2.58, 2.68, 2.82], "W": [2.64, 2.64, 2.7, 2.87], "Ti": [2.66, 2.69, 3.24], "N": [3.41, 4.06, 4.09]}, "guest_Voronoi_volume_A3": 14.7, "largest_move_of_the_host_A": 0.19, "guest_Bader_charge_e": -0.23, "guest_Hirshfeld_moment_muB": 0.0, "segregation_energy_eV": -2.29}}, {"form": "in place of Si, 1.1 Å from the plane", "such_places_per_nm2": 2.82, "r²SCAN": {"site_without_the_guest": {"neighbours": "4 W at a mean 2.62 Å, 4 Si at a mean 2.64 Å, 2 Ti at a mean 2.71 Å and 3 N at a mean 3.94 Å", "Voronoi_volume_A3": 14.2}, "guest_to_neighbours_A": {"Si": [2.6, 2.6, 2.7, 2.81], "W": [2.61, 2.65, 2.7, 2.84], "Ti": [2.67, 2.68, 3.29], "N": [3.48, 3.97, 3.98]}, "guest_Voronoi_volume_A3": 14.7, "largest_move_of_the_host_A": 0.15, "guest_Bader_charge_e": -0.24, "guest_Hirshfeld_moment_muB": 0.0, "segregation_energy_eV": -2.26}}, {"form": "in place of Si, 1.1 Å from the plane (the roomiest site)", "such_places_per_nm2": 1.41, "r²SCAN": {"site_without_the_guest": {"neighbours": "4 W at a mean 2.63 Å, 6 Si at a mean 2.85 Å, 3 Ti at a mean 2.92 Å and 3 N at a mean 3.95 Å", "Voronoi_volume_A3": 14.3}, "guest_to_neighbours_A": {"W": [2.59, 2.67, 2.67, 2.96], "Si": [2.63, 2.63, 2.68, 2.75], "Ti": [2.66, 2.67, 3.29], "N": [3.44, 3.96, 3.96]}, "guest_Voronoi_volume_A3": 14.8, "largest_move_of_the_host_A": 0.13, "guest_Bader_charge_e": -0.2, "guest_Hirshfeld_moment_muB": 0.0, "segregation_energy_eV": -2.25}}, {"form": "in place of Si, 1.4 Å from the plane", "such_places_per_nm2": 1.41, "r²SCAN": {"site_without_the_guest": {"neighbours": "1 Ti at a mean 2.47 Å, 6 Si at a mean 2.73 Å and 4 W at a mean 2.57 Å", "Voronoi_volume_A3": 13.2}, "guest_off_that_site_A": 0.43, "guest_to_neighbours_A": {"Ti": [2.44], "Si": [2.61, 2.64, 2.65, 2.81], "W": [2.63, 2.66, 2.66, 2.87]}, "guest_Voronoi_volume_A3": 15.2, "largest_move_of_the_host_A": 0.4, "guest_Bader_charge_e": -0.04, "guest_Hirshfeld_moment_muB": 0.0, "segregation_energy_eV": -1.14}}, {"form": "in place of Si, 1.4 Å from the plane (the tightest site)", "such_places_per_nm2": 1.41, "r²SCAN": {"site_without_the_guest": {"neighbours": "1 Ti at a mean 2.46 Å, 4 W at a mean 2.58 Å and 6 Si at a mean 2.71 Å", "Voronoi_volume_A3": 13.0}, "guest_off_that_site_A": 0.49, "guest_to_neighbours_A": {"Ti": [2.43], "Si": [2.6, 2.61, 2.62, 2.84], "W": [2.65, 2.69, 2.69, 2.92]}, "guest_Voronoi_volume_A3": 15.4, "largest_move_of_the_host_A": 0.46, "guest_Bader_charge_e": -0.02, "guest_Hirshfeld_moment_muB": 0.0, "segregation_energy_eV": -0.99}}], "lowest_form": {"segregation_energy_eV": {"r²SCAN": -2.37, "PBEsol": -2.35, "RPBE": -2.22}, "agreement": "The methods agree on the sign. In r²SCAN, PBEsol and RPBE the interface binds the guest. They span 0.15 eV, or 6% of the largest."}, "cohesion": {"method": "The cell is parted between its two materials by 13 Å of vacuum, with a dipole correction, and relaxed. The change in the work of separation is the guest's energy on the faces less that in its lowest form at the interface (Rice and Wang's measure), so a positive one strengthens it and a negative one embrittles it. This is ideal brittle parting, with no plasticity, and it matters only as far as the guest gathers there. r²SCAN relaxed 2 of the potential's forms on the faces. The two materials stay joined at the cell's second interface.", "lab_check": "This sort missed its lab check, of the sign of a guest's effect on adhesion. With the guest in the lowest form that counted on either face, r²SCAN (in some cases r²SCAN+rVV10) had the right sign in 12 of 13 cases where it lowers a measured adhesion, and in 6 of 11 where it raises one (3 of 11 before we found values on oxides' faces unsound, and stopped counting them). With the guest kept on the wire's face those were 9 of 13 and 9 of 11. Most of the measurements are loose, and a bare face can be far more reactive than a real one.", "doubts": ["Some of these results are doubtful; see the notes after them."], "with_the_guest_on_the_face_of_the_wire": {"form": "in place of Si, in the outermost plane of the face of WSi2", "r²SCAN": {"site_without_the_guest": {"neighbours": "4 Si at a mean 2.62 Å and 4 W at a mean 2.62 Å"}, "guest_to_neighbours_A": {"Si": [2.57, 2.65, 2.65, 2.72], "W": [2.62, 2.62, 2.63, 2.7]}, "largest_move_of_the_host_A": 0.16, "guest_Bader_charge_e": 0.34, "guest_Hirshfeld_moment_muB": 0.0, "change_in_work_function_eV": 0.28, "segregation_energy_eV": -3.34}, "PBEsol": {"guest_Hirshfeld_moment_muB": 0.0}, "RPBE": {"guest_Hirshfeld_moment_muB": 0.0}, "change_in_work_of_separation_eV_per_guest": {"r²SCAN": -0.97, "PBEsol": -0.83, "RPBE": -0.88}, "at_this_coverage": {"r²SCAN": {"J_m2": -0.22, "percent_of_the_clean_work": -4.9}}, "agreement": "The methods agree on the sign. In r²SCAN, PBEsol and RPBE it lowers the work of separation of the interface. They span 0.14 eV, or 14% of the largest."}, "with_the_guest_on_the_face_of_the_other_material": {"form": "1.9 Å beyond the outermost plane of the face of TiN, with one Si site left empty on the other face", "r²SCAN": {"site_without_the_guest": {"neighbours": "4 Si at a mean 2.62 Å and 4 W at a mean 2.62 Å"}, "guest_to_neighbours_A": {"Ti": [2.47, 2.47, 2.6]}, "largest_move_of_the_host_A": 0.09, "guest_Bader_charge_e": -1.01, "guest_Hirshfeld_moment_muB": 1.15, "change_in_work_function_eV": -0.42, "segregation_energy_eV": 0.24}, "PBEsol": {"guest_Hirshfeld_moment_muB": 0.49}, "RPBE": {"guest_Hirshfeld_moment_muB": 0.65}, "change_in_work_of_separation_eV_per_guest": {"r²SCAN": 2.61, "PBEsol": 3.03, "RPBE": 2.44}, "at_this_coverage": {"r²SCAN": {"J_m2": 0.59, "percent_of_the_clean_work": 13.1}}, "agreement": "The methods agree on the sign. In r²SCAN, PBEsol and RPBE it raises the work of this parting, which isn't the easiest. They span 0.59 eV, or 19% of the largest."}, "notes_on_the_results": {"doubts": ["In r²SCAN, PBEsol and RPBE, on the faces, the cell without the guest is magnetic, and the guest can change its moments.", "The clean WSi2 parts more easily within itself, so this isn't where the joint would break, and its own atoms may also gain by staying on the other face."]}}, "structure": {"about": "The lowest form at the interface, relaxed in r²SCAN, in Å, from the guest outwards. The interface is normal to z.", "cell": [[9.029, 0.0, 0.0], [4.46, 7.851, 0.0], [1.113, 0.648, 23.214]], "atoms": "W 0.00 0.00 0.00; Si -0.08 2.60 -0.20; Si 2.22 -1.35 -0.21; W 2.24 1.30 -0.35; Ti 0.59 -1.42 2.17; Ti -0.95 1.22 2.17; W -2.32 1.27 -0.34; W -0.03 -2.64 -0.34; Si -2.27 -1.32 -0.53; Si 1.05 0.61 -2.50; W -1.18 -0.69 -2.64; Ti 2.01 1.17 2.22; N 0.56 0.32 3.32; Ti -2.40 -1.40 1.97; Si -1.19 1.91 -2.56; Si 1.07 -1.98 -2.56; N -0.92 -2.29 3.21; N -2.44 0.33 3.21; W 1.05 3.25 -2.57; W 3.34 -0.70 -2.57; Si -3.46 0.62 -2.56; Si -1.17 -3.31 -2.56; Ti 3.64 -1.38 2.10; Ti 0.60 3.85 2.10; N 2.14 -2.29 3.21; N -0.93 2.99 3.21; Si -4.52 -0.12 -0.19; Si -2.34 -3.88 -0.19; Ti -0.91 -0.53 4.44; Si 3.31 1.93 -2.57; Si -3.45 -2.01 -2.61; Si -0.07 -0.04 -4.85; N 3.59 0.35 3.24; N 2.07 2.95 3.24; Ti 2.10 -0.54 4.47; Ti 0.57 2.10 4.47; Si 4.52 2.63 -0.21; W -4.58 -2.67 -0.36; Ti 0.63 -3.16 4.38; Ti -2.43 2.11 4.38; W 2.17 1.26 -4.84; Si -0.08 2.57 -4.83; Si 2.20 -1.35 -4.83; N -3.90 -2.27 3.21; W -2.35 1.27 -4.85; W -0.06 -2.67 -4.85; Si -2.32 -1.35 -4.84; Ti 5.05 1.23 2.02; Ti 3.56 3.78 2.02; N 0.60 -1.40 5.67; N -0.92 1.21 5.67; Ti -3.91 -0.52 4.42; Ti -2.39 -3.14 4.42; Ti 3.60 2.10 4.42; N 2.11 1.23 5.69; N -2.40 -1.40 5.67; Si -4.60 -0.05 -4.84; Si -2.32 -3.98 -4.84; N 5.07 2.95 3.20; N 3.64 -1.39 5.66; N 0.59 3.85 5.66; W 5.54 3.22 -2.59; Ti 0.62 0.36 6.94; Si 4.42 2.57 -4.85; Si -5.67 -3.30 -2.62; W -4.58 -2.67 -4.86; Si 1.05 0.61 -7.09; W -1.22 -0.71 -7.10; Ti -0.87 -2.26 6.90; Ti -2.40 0.36 6.90; Si -1.25 1.91 -7.11; Si 1.04 -2.03 -7.11; Ti 2.14 -2.24 6.86; Ti -0.89 2.97 6.86; Ti -5.41 -3.15 4.38; N 5.11 1.21 5.65; N 3.58 3.85 5.65; Si 6.71 3.90 -0.50; Ti 6.54 3.81 1.97; Ti 2.10 2.97 6.95; Ti 3.62 0.36 6.95; W 1.01 3.22 -7.11; W 3.30 -0.71 -7.11; Si -1.19 -3.33 -7.11; Si -3.48 0.61 -7.11; Si 3.28 1.91 -7.10; Si -3.48 -2.02 -7.10; N -0.89 -0.52 8.11; Ti -3.89 -2.27 6.90; N 2.13 -0.52 8.11; N 0.60 2.11 8.11; N 0.62 -3.12 8.05; N -2.41 2.08 8.05; N -3.89 -0.51 8.12; N -2.37 -3.13 8.12; Ti 5.09 2.96 6.86; N 3.62 2.11 8.11; Si -6.84 -3.98 -4.85; Si -0.12 -0.07 -9.33; Ti 0.63 -1.40 9.22; Ti -0.90 1.24 9.22; N 6.59 3.84 5.63; W 5.53 3.22 -7.12; Ti 2.14 1.24 9.32; W 2.15 1.25 -9.35; Si -5.72 -3.33 -7.10; Si -2.34 -1.36 -9.32; Si -0.13 2.56 -9.38; Si 2.16 -1.37 -9.38; Ti -2.39 -1.39 9.34; W -2.38 1.25 -9.38; W -0.09 -2.68 -9.38; Ti 3.63 -1.41 9.26; Ti 0.56 3.85 9.26; N -5.36 -3.12 8.04; Si -4.62 -0.06 -9.39; Si -2.34 -3.99 -9.39; Ti 5.14 1.26 9.27; Ti 3.63 3.85 9.27; Si 4.40 2.56 -9.42; W -4.62 -2.69 -9.35; Si 0.98 0.57 -11.43; W -1.24 -0.72 -11.57; Si 2.10 -1.36 11.50; Si -0.15 2.50 11.50; Si -0.16 -2.64 11.48; Si -2.37 1.16 11.48; Ti 6.61 3.85 9.01; W 3.26 -0.72 -11.59; W 0.98 3.19 -11.59; Si -3.48 -2.02 -11.41; Si -6.86 -3.99 -9.43; Si 4.33 2.52 11.51; Si -4.57 -2.66 11.48; W 6.61 3.85 11.57"}, "run_times": ["relaxations with the learned potential PET-MAD, which propose the guest's sites, 3 runs (81 to 135 atoms): 35 to 216 s each on 16 vCPUs (AMD EPYC).", "r²SCAN relaxation, 12 runs (81 to 135 atoms): 79 to 557 s each on 8 vCPUs (AMD EPYC, Intel Xeon).", "r²SCAN single point, with a search for lower electronic states, in the DFT code, 4 runs (81 atoms): 194 to 464 s each on 8 vCPUs (AMD EPYC, Intel Xeon).", "PBEsol stresses of the perfect crystal, for its lattice, in the DFT code (3 atoms): 22 s on 16 vCPUs (AMD EPYC).", "PBEsol single point, with a search for lower electronic states, in the DFT code, 4 runs (81 atoms): 87 to 263 s each on 8 vCPUs (AMD EPYC, Intel Xeon).", "RPBE stresses of the perfect crystal, for its lattice, in the DFT code (3 atoms): 25 s on 16 vCPUs (AMD EPYC).", "RPBE single point, with a search for lower electronic states, in the DFT code, 4 runs (81 atoms): 119 to 252 s each on 8 vCPUs (AMD EPYC).", "r²SCAN single point, with a search for lower electronic states, in the DFT code, 7 runs (135 atoms): 491 to 703 s each on 16 vCPUs (AMD EPYC).", "PBEsol single point, with a search for lower electronic states, in the DFT code, 2 runs (135 atoms): 356 to 495 s each on 16 vCPUs (AMD EPYC, Intel Xeon).", "RPBE single point, with a search for lower electronic states, in the DFT code, 2 runs (135 atoms): 350 to 429 s each on 16 vCPUs (AMD EPYC).", "r²SCAN relaxation (135 atoms): 2,493 s on 16 vCPUs (AMD EPYC).", "r²SCAN relaxation, 3 runs (135 atoms): 36 to 55 s each on one H200.", "r²SCAN single point, with a search for lower electronic states, in the DFT code, 3 runs (135 atoms): 131 to 142 s each on one H200.", "PBEsol single point, with a search for lower electronic states, in the DFT code, 3 runs (135 atoms): 50 to 58 s each on one H200.", "RPBE single point, with a search for lower electronic states, in the DFT code, 3 runs (135 atoms): 58 to 72 s each on one H200.", "r²SCAN relaxation (432 atoms): 17 s on one H100.", "r²SCAN single point, with a search for lower electronic states, in the DFT code, 2 runs (432 atoms): 44 to 51 s each on one H100.", "PBEsol single point, with a search for lower electronic states, in the DFT code, 2 runs (432 atoms): 22 to 29 s each on one H100.", "RPBE single point, with a search for lower electronic states, in the DFT code, 2 runs (432 atoms): 22 to 31 s each on one H100."]}